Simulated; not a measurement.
{"formula": "RbAlSiO4", "space_group": "Pna2_1", "property": "surface energy and band edges", "of": {"face": "(0 1 0)", "termination": "O, with Rb at 0.34 Å beneath it as cut"}, "method": {"name": "r²SCAN on a slab", "program": "dft"}, "notes": ["The cut parts a slightly buckled plane of atoms, and a face that ends in the whole plane can have very different values.", "The cut breaks 25.7 Rb–O (3.09 to 3.50 Å) and 4.3 Al–O (1.74 Å) bonds per nm², for the two new faces together.", "The slab is bare and stoichiometric. A learned potential (PET-OMat) chose its cut and starting positions, from which r²SCAN relaxed it, with its middle held.", "The remaining notes are on the crystal's structure and ground state.", "The gap in r²SCAN is typically 20 to 30% too narrow, by our tests."], "caution": "Some of these results are doubtful; see the notes after them.", "values": {"surface_energy_J_per_m2": null, "ionisation_energy_eV": null, "electron_affinity_eV": null}, "structure": {"cell": {"a": 8.756, "b": 9.209, "c": 5.324}, "sites": [["Rb", "4a", 0.0011, 0.2065, 0], ["Al", "4a", 0.1875, 0.5832, 0.0196], ["Si", "4a", 0.1934, 0.416, 0.52], ["O", "4a", 0.0097, 0.415, 0.5184], ["O", "4a", 0.2423, 0.9595, 0.743], ["O", "4a", 0.2429, 0.0337, 0.2237], ["O", "4a", 0.2476, 0.7564, 0.1024]], "relaxed_in": "r²SCAN", "starting_structure": "a calculated one from the Materials Project", "slab": {"atoms": 84, "thickness_A": 27.6, "surface_cell": {"a": 5.32, "b": 8.76, "gamma": 90.0}}}, "ground_state": {"method": "r²SCAN", "program": "dft", "energy_above_hull_meV_per_atom": 0, "magnetic_order": "none"}, "notes_on_the_results": {"notes": ["More than 3.5 Å below the face, neighbouring atoms move 0.5 Å against each other as the slab relaxes, so it may no longer be a piece of this crystal. So its figures are unreliable, and none is given as a value."], "on_the_method": {"known_error": "None applies, since it gives no value."}}, "run_times": {"this_property": ["The learned potential PET-OMat, first guess at the structure, which DFT may not use (28 atoms): 11 s on 4 vCPUs (AMD EPYC).", "The learned potential PET-OMat, screening and relaxations of candidate slabs, 3 runs (at most 128 atoms): from 3.7 min (1 face) to 13 min (13 faces) on 16 vCPUs, summing to 21 min.", "r²SCAN relaxation in a fixed cell, 6 runs (8 k-points, cell with vacuum): from 39 s (56 atoms, 6 steps) to 99 s (84 atoms, 7 steps) on 16 vCPUs, summing to 6.1 min.", "r²SCAN single point, 6 runs (cell with vacuum): from 20 s (56 atoms, 8 k-points) to 50 s (84 atoms, 12 k-points) on 16 vCPUs, summing to 3.0 min.", "r²SCAN single point, 3 runs (28 atoms): from 17 s to 20 s (both of those: 36 k-points) on 4 vCPUs (AMD EPYC), summing to 55 s.", "r²SCAN single point with band energies, 3 runs (84 atoms, cell with vacuum): from 70 s (12 k-points, bands at 18 k-points) to 1.7 min (12 k-points, bands at 29 k-points) on 16 vCPUs (AMD EPYC), summing to 4.4 min.", "r²SCAN single point with band energies, 2 runs (28 atoms, bands at 1 k-point): 13 s (16 k-points) and 15 s (18 k-points) on 4 vCPUs (AMD EPYC).", "HSE06 single point with band energies (28 atoms, 18 k-points, bands at 1 k-point): 22 s on 16 vCPUs (AMD EPYC).", "Together these used 9.5 vCPU-hours.", "These runs were for 3 cuts of its faces together."]}}